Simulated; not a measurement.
{"formula": "KNa2P3O6N3H3·2H2O", "space_group": "P-1", "property": "refractive index and optical absorption", "method": {"name": "r²SCAN by independent particles, moved to HSE06's gap, without excitons, local fields, phonons or spin–orbit coupling", "program": "dft", "known_error": "In our tests on 54 crystals with direct gaps over 1.2 eV, it missed the refractive index measured below the gap by 3% on average, while Abbe numbers were about a quarter too high, and absorption near the edge was often only half the measured."}, "notes": ["The onsets share the error of HSE06's gap. In our tests on 19 crystals other than halides to which it gave over 6 eV, HSE06 missed the measured gap, mostly an edge of absorption, by 0.65 eV on average, and was usually too narrow.", "The remaining notes are on the crystal's structure and ground state.", "The gap in r²SCAN is typically 20 to 30% too narrow, by our tests."], "structure": {"cell": {"a": 7.904, "b": 7.984, "c": 8.479, "alpha": 76.31, "beta": 83.3, "gamma": 77.03}, "sites": [["K", "2i", 0.1199, 0.214, 0.4502], ["Na", "2i", 0.3508, 0.3477, 0.0055], ["Na", "2i", 0.4277, 0.4863, 0.3342], ["P", "2i", 0.0518, 0.6643, 0.151], ["P", "2i", 0.2493, 0.7904, 0.8449], ["P", "2i", 0.2883, 0.9111, 0.1398], ["O", "2i", 0.1399, 0.3226, 0.8024], ["O", "2i", 0.1781, 0.4961, 0.2089], ["O", "2i", 0.1968, 0.8813, 0.6748], ["O", "2i", 0.2605, 0.0892, 0.1794], ["O", "2i", 0.269, 0.5568, 0.5647], ["O", "2i", 0.4004, 0.6371, 0.8659], ["O", "2i", 0.4446, 0.7722, 0.1964], ["O", "2i", 0.4531, 0.1959, 0.5109], ["N", "2i", 0.0737, 0.7194, 0.9468], ["N", "2i", 0.1091, 0.8272, 0.2182], ["N", "2i", 0.2875, 0.9416, 0.9364], ["H", "2i", 0.0048, 0.927, 0.2264], ["H", "2i", 0.0416, 0.2149, 0.1026], ["H", "2i", 0.2218, 0.4769, 0.658], ["H", "2i", 0.2457, 0.6717, 0.5924], ["H", "2i", 0.2573, 0.0702, 0.8759], ["H", "2i", 0.4439, 0.8707, 0.5368], ["H", "2i", 0.4838, 0.1976, 0.6192]], "relaxed_in": "r²SCAN", "starting_structure": "a calculated one from the Materials Project"}, "values": {"refractive_index_at_long_wavelengths": 1.57, "electronic_permittivity": 2.47, "refractive_index_at_589_nm": 1.58, "refractive_index_at_589_nm_by_polarisation": {"at 35° from a": 1.57, "along c": 1.58, "at 47° from b": 1.6}, "birefringence_at_long_wavelengths": 0.025, "birefringence_at_589_nm": 0.025, "abbe_number": 73, "onset_of_direct_absorption_at_1_per_μm_eV": 7.8, "onset_above_band_gap_eV": 1.13, "onset_of_direct_absorption_at_10_per_μm_eV": 8.43, "direct_absorption_at_589_nm_per_μm": 0, "efficiency_of_an_ideal_solar_cell_0.5_μm_thick_by_direct_absorption_percent": 0.0}, "ground_state": {"method": "r²SCAN", "program": "dft", "energy_above_hull_meV_per_atom": 62, "magnetic_order": "none"}, "notes_on_the_results": {"notes": ["Every transition is moved up by 1.06 eV, which makes the least direct gap 6.72 eV, as in HSE06. The band gap in HSE06 is 6.67 eV, and without phonons nothing is absorbed between the two.", "The transition across r²SCAN's least direct gap, at Γ, is forbidden or nearly so: its Kane energy 2|p|²/m is under 0.01 eV. The first transition at that point whose mean Kane energy is 1 eV or more lies 1.10 eV higher.", "Direct absorption that is under 1 per μm, but can still matter in a thick piece, begins at the least direct gap of 6.72 eV.", "Some polarisation reaches 1 per μm at 7.70 eV, and at 7.95 eV all of them do, a spread of 0.24 eV. The first polarisation lies at 31° from a and the last at 47° from b, 89° apart.", "Up to 14 eV, the mean ε₂, smoothed by 0.1 eV, has a peak of 2.9 at 11.2 eV."]}, "run_times": {"this_property": ["HSE06 single point with band energies (48 atoms, 12 k-points, bands at 7 k-points): 35 s on 16 vCPUs (AMD EPYC).", "r²SCAN single point with independent-particle optics (48 atoms, 36 k-points, 18-point k-mesh for the optics, 239 bands, k·p interpolation between the k-points): 51 s on 16 vCPUs (AMD EPYC).", "r²SCAN single point with independent-particle optics (48 atoms, 36 k-points, 1 k-point for the optics, 86 empty bands): 17 s on 16 vCPUs (AMD EPYC).", "Together these used 27 vCPU-minutes."]}}